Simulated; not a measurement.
{"formula": "BaCuSi2", "space_group": "Pmmn", "property": "relaxed structure and formation energy", "method": {"name": "r²SCAN", "program": "dft", "known_error": "On alloys and other crystals with few anions or none in our tests, it missed measured formation enthalpies by 0.05 eV per atom and volumes by 1.5% on average. Its competing phases and elements may have used any of our builds. Put on one zero, their energies agreed within 0.13 meV per atom in nine of ten, but about one magnetic run in fifty ended in another state."}, "notes": ["The hull is built from a list of measured and predicted phases of these elements, in the same method. Most of those were relaxed by a learned potential and then loosely by DFT, which in a few left the potential's cell as it was.", "In our tests the cohesive energies of 22 transition metals missed by 0.4 eV per atom on average, and a compound carries its elements' errors in proportion.", "The states at the Fermi level are averaged over about 0.1 eV.", "The formation energy is relative to bcc Ba, fcc Cu and diamond Si."], "structure": {"origin_choice": 2, "cell": {"a": 4.065, "b": 6.55, "c": 6.552}, "sites": [["Ba", "2a", 0.25, 0.25, 0.1238], ["Cu", "2b", 0.25, 0.75, 0.4203], ["Si", "4e", 0.25, 0.0598, 0.6365]], "relaxed_in": "r²SCAN", "before_relaxation": {"source": "a calculated one from the Alexandria database", "space_group": "Pmmn", "origin_choice": 2, "cell": {"a": 4.156, "b": 6.548, "c": 6.539}, "sites": [["Ba", "2a", 0.25, 0.25, 0.1266], ["Cu", "2b", 0.25, 0.75, 0.413], ["Si", "4e", 0.25, 0.0598, 0.635]]}}, "values": {"formation_energy_eV_per_atom": -0.33, "energy_above_hull_meV_per_atom": 70, "cohesive_energy_eV_per_atom": 4.15, "band_gap_eV": 0.0, "states_at_fermi_level_per_eV_per_atom": 0.31, "unenhanced_sommerfeld_coefficient_mJ_per_K2_per_mol_of_atoms": 0.73, "density_g_per_cm3": 4.89, "volume_Å3_per_atom": 21.8, "magnetic_order": "none", "dimensions_of_bonding": 3, "is_polar": false, "nearest_neighbours_Å": {"Cu–Si": 2.41, "Ba–Si": 3.27}, "neighbours": {"Ba": "8 Si (4 at 3.27, 2 at 3.43 and 2 at 3.58 Å), 6 Cu (2 at 3.61, 2 at 3.81 and 2 at 4.10 Å) and 6 Ba (2 at 4.06 and 4 at 4.18 Å)", "Cu": "6 Si (4 at 2.41 and 2 at 2.47 Å)", "Si": "3 Cu (2 at 2.41 and 1 at 2.47 Å), 3 Si (1 at 2.49 and 2 at 2.82 Å) and 4 Ba (2 at 3.27, 1 at 3.43 and 1 at 3.58 Å)"}, "shortest_distances_of_other_pairs_Å": {"Cu–Cu": 3.99}, "lowest_mixture_of_other_formulas": [{"formula": "Ba2CuSi3", "space_group": "Fddd", "share_of_atoms": 0.631, "formation_energy_eV_per_atom": -0.499, "structure_is_by_analogy": true}, {"formula": "BaCu9Si4", "space_group": "I4/mcm", "share_of_atoms": 0.195, "formation_energy_eV_per_atom": -0.218, "structure_is_from": "the Materials Project"}, {"formula": "Ba4Cu3Si20", "space_group": "Pm-3n", "share_of_atoms": 0.174, "formation_energy_eV_per_atom": -0.246, "structure_is_from": "the Materials Project"}], "energy_above_that_mixture_meV_per_atom": 70}, "notes_on_the_results": {"notes": ["DFT reaches this structure both by itself and after a learned potential has taken the relaxation's first steps. No distortion of lower symmetry was looked for, except any that an order of spins or orbitals brings, so the crystal may be unstable against one.", "Another structure of this formula, one built by analogy with a form of BaCuSn₂, in space group Cmcm, lies 48 meV per atom above the crystal.", "No moments survive from a start with parallel spins."]}, "run_times": {"relaxation_and_ground_state": ["The learned potential PET-MAD, first guess at the structure, which DFT may not use (8 atoms): 12 s on 4 vCPUs (AMD EPYC).", "r²SCAN single point, 5 runs (8 atoms): from 8 s (180 k-points, spin-polarised, light settings) to 18 s (504 k-points) on 4 vCPUs, summing to 55 s.", "r²SCAN relaxation (8 atoms, 240 k-points, 9 steps): 15 s on 16 vCPUs (AMD EPYC).", "r²SCAN relaxation (8 atoms, 90 k-points, 7 steps): 9 s on 4 vCPUs (AMD EPYC).", "r²SCAN single point with band energies (8 atoms, 250 k-points, bands at 222 k-points): 7 s on 16 vCPUs (AMD EPYC).", "Together these used 11 vCPU-minutes."]}}